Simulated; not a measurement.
{"material": "amorphous Ti₆₁Nb₃₉ oxide", "family": "optical oxide films and glasses", "design": {"base": "Nb", "second": "Ti", "second_percent": 61, "third": null, "third_percent": 0, "fourth": null, "fourth_percent": 0}, "nominal_atomic_percent": {"Nb": 12.21, "O": 68.7, "Ti": 19.09}, "method": "One cell of this glass, which learned potentials quenched from the melt and DFT then relaxed. One cell's values scatter about the glass's. Springs kept the hot anions from pairing. So fast a quench leaves more disorder than a real glass has, and the composition may really crystallise or unmix. VASP then calculated the cells in r²SCAN+rVV10 at one k-point, without spin. A cell counts as relaxed if no force is over 0.15 eV/Å. A learned potential proposes how the ions follow a strain or a field, and directions in which it slides are pinned. That can leave one cell's modulus a fifth too high. The moduli are Voigt's averages, an upper bound. Neighbours are counted within 1.32 times the cation's usual distance to its three nearest anions, and their means are over the cations. The mean bond length averages each kind of bond's median. The formation energy is from the elements' crystals and molecules, whose runs had their own cutoff and k-meshes, with no correction. The electrons' responses are plain r²SCAN's. The spectrum is of independent electrons on a finer mesh, with the empty bands raised by HSE06's shift. Tauc's line is fitted where α is 30,000 to 200,000 per cm, and no gap is given where it ends well below the cells' lowest transitions. The index is at 633 nm, from ε∞ in a finite field, with that spectrum's dispersion.", "check_against_measurements": {"summary": "Against measurements on dense films and bulk glasses of oxides and oxynitrides, this method's mean error, and its root-mean-square error in a change, were: density 1% low and 5% (45 cases); Young's modulus 18% low and 21% (29 cases); index 1% high and 3% (34 cases); dielectric constant κ 3% low and 37% (76 cases); Tauc gap 13% low and 23% (31 cases, and 1 with no value). Over amorphous materials of all sorts, they were 1% high and 2% for 50 bond lengths, and 1% high and 13% for 53 coordination numbers. No formation energy or thermal conductivity was compared.", "properties": {"density": {"bar": "met", "least_change_taken_as_resolved": "12%"}, "Young's modulus": {"bar": "missed, with an error in a change of 21% (23% among films), against a bar of 11% and 64% for predicting no change", "least_change_taken_as_resolved": "26%"}, "refractive index": {"bar": "missed, with an error in a change of 4.1% among films, against a bar of 3.5% and 19% for predicting no change", "least_change_taken_as_resolved": "7%"}, "dielectric constant κ": {"bar": "missed, with an error in a change of 37% (45% among films), against a bar of 15% and 90% for predicting no change", "least_change_taken_as_resolved": "57%"}, "Tauc gap": {"bar": "missed, with an error in a change of 23%, against a bar of 9% and 39% for predicting no change", "least_change_taken_as_resolved": "26%"}, "mean bond length": {"bar": "missed, with an error in a change of 2.7% among films, against a bar of 2% and 22% for predicting no change", "least_change_taken_as_resolved": "4%"}, "mean coordination number": {"bar": "missed, with an error in a change of 13% (15% among films), against a bar of 10% and 69% for predicting no change", "least_change_taken_as_resolved": "17%"}}}, "atoms_in_the_cell": {"Nb": 12, "O": 68, "Ti": 19}, "density_g_per_cm3": 4.199, "youngs_modulus_gpa": 76.887, "mean_coordination": 5.613, "mean_bond_length_angstrom": 1.936, "formation_energy_ev_per_atom": -3.08, "bulk_modulus_gpa": 75.486, "shear_modulus_gpa": 28.9, "failures": [], "structure_from_the_learned_potential": {"cubic_cell_side_angstrom": 10.718, "positions_angstrom": {"Nb": [[2.549, 1.903, 8.545], [3.836, 2.397, 1.242], [9.85, 9.804, 6.703], [6.963, 2.974, 10.35], [7.364, 10.029, 9.402], [10.132, 3.798, 9.898], [2.427, 5.304, 8.988], [9.137, 4.993, 2.204], [4.908, 1.58, 4.787], [10.131, 0.99, 3.582], [1.658, 5.451, 1.968], [7.517, 2.028, 7.392]], "O": [[0.579, 10.122, 7.812], [10.013, 5.342, 8.777], [7.516, 1.332, 9.416], [5.933, 9.26, 2.679], [3.45, 8.568, 0.813], [4.817, 10.538, 5.48], [8.478, 3.571, 0.588], [10.523, 8.033, 6.867], [2.1, 6.049, 0.06], [1.646, 6.381, 7.844], [6.961, 8.009, 5.872], [6.826, 5.826, 4.691], [10.135, 1.953, 9.77], [10.481, 2.587, 4.446], [3.029, 9.198, 3.258], [6.647, 1.969, 5.505], [2.934, 0.834, 1.284], [3.477, 2.248, 5.774], [0.25, 5.041, 3.099], [4.698, 7.62, 4.191], [1.619, 0.921, 9.695], [8.968, 1.09, 7.072], [9.356, 10.089, 10.302], [8.404, 9.424, 7.96], [3.651, 0.499, 7.958], [0.933, 7.437, 4.287], [10.486, 0.173, 5.297], [5.078, 3.771, 4.565], [2.693, 8.4, 9.229], [4.754, 8.187, 7.106], [1.303, 2.134, 7.107], [8.932, 6.298, 0.542], [5.957, 3.138, 8.516], [9.065, 6.609, 3.315], [1.99, 4.082, 5.109], [8.883, 8.809, 1.885], [9.166, 6.02, 6.156], [4.267, 6.172, 9.22], [2.775, 3.831, 1.867], [10.697, 4.472, 0.863], [4.682, 1.571, 2.995], [7.039, 10.577, 0.611], [7.696, 8.135, 10.203], [1.328, 3.735, 9.335], [6.432, 0.244, 7.622], [3.629, 2.681, 10.123], [0.486, 7.372, 1.589], [8.44, 3.486, 8.704], [2.361, 8.677, 6.195], [7.112, 5.979, 8.323], [5.795, 2.442, 0.923], [9.231, 8.709, 4.764], [2.908, 6.539, 2.746], [8.255, 3.822, 3.429], [7.142, 5.572, 1.984], [1.808, 1.133, 3.821], [5.432, 7.313, 0.807], [8.312, 0.609, 3.276], [6.24, 4.806, 10.333], [0.187, 8.013, 9.732], [5.487, 9.333, 9.345], [3.335, 6.173, 5.565], [10.61, 1.258, 1.694], [5.33, 5.296, 6.649], [3.423, 4.064, 7.779], [1.148, 9.823, 0.784], [0.308, 9.869, 3.123], [7.843, 3.818, 6.414]], "Ti": [[1.369, 8.388, 7.698], [4.553, 8.162, 2.409], [8.588, 5.186, 7.648], [1.454, 2.392, 5.296], [5.539, 4.967, 8.431], [1.583, 8.157, 0.212], [3.682, 4.375, 5.803], [4.355, 8.031, 9.977], [9.41, 8.109, 0.162], [1.993, 10.52, 2.567], [0.008, 0.51, 0.007], [4.884, 10.027, 7.241], [10.323, 8.143, 3.316], [7.513, 10.024, 2.182], [2.671, 7.681, 4.681], [6.968, 4.039, 4.754], [6.982, 6.323, 0.442], [5.428, 7.058, 5.814], [8.285, 7.068, 5.041]]}}, "structure_relaxed_by_dft": {"cubic_cell_side_angstrom": 10.716, "positions_angstrom": {"Nb": [[2.564, 1.926, 8.533], [3.838, 2.403, 1.243], [9.852, 9.807, 6.692], [6.962, 2.948, 10.34], [7.353, 10.029, 9.384], [10.122, 3.806, 9.913], [2.406, 5.317, 8.998], [9.157, 5.015, 2.195], [4.89, 1.574, 4.813], [10.111, 0.988, 3.561], [1.676, 5.457, 1.991], [7.514, 2.028, 7.373]], "O": [[0.569, 10.117, 7.843], [10.009, 5.355, 8.793], [7.542, 1.32, 9.415], [5.942, 9.173, 2.634], [3.448, 8.576, 0.799], [4.792, 10.532, 5.495], [8.471, 3.604, 0.577], [10.542, 8.041, 6.83], [2.091, 6.058, 0.069], [1.635, 6.377, 7.831], [6.964, 8.015, 5.871], [6.815, 5.827, 4.674], [10.122, 1.964, 9.801], [10.467, 2.588, 4.438], [3.01, 9.194, 3.243], [6.639, 1.949, 5.512], [2.896, 0.859, 1.273], [3.509, 2.262, 5.857], [0.265, 5.07, 3.126], [4.68, 7.69, 4.232], [1.618, 0.948, 9.681], [8.969, 1.092, 7.07], [9.356, 10.083, 10.286], [8.401, 9.421, 7.952], [3.639, 0.487, 7.968], [0.964, 7.451, 4.276], [10.495, 0.174, 5.303], [5.086, 3.773, 4.593], [2.685, 8.379, 9.235], [4.772, 8.164, 7.147], [1.291, 2.187, 7.114], [8.931, 6.29, 0.542], [5.951, 3.097, 8.507], [9.069, 6.624, 3.299], [2.037, 4.054, 5.03], [8.899, 8.801, 1.868], [9.158, 6.044, 6.154], [4.262, 6.166, 9.209], [2.787, 3.846, 1.865], [10.712, 4.475, 0.897], [4.635, 1.59, 3.016], [7.041, 10.561, 0.607], [7.676, 8.128, 10.197], [1.321, 3.744, 9.338], [6.413, 0.25, 7.631], [3.625, 2.691, 10.114], [0.511, 7.372, 1.604], [8.444, 3.478, 8.691], [2.392, 8.698, 6.229], [7.12, 5.949, 8.346], [5.797, 2.403, 0.913], [9.225, 8.707, 4.743], [2.98, 6.56, 2.703], [8.265, 3.829, 3.397], [7.119, 5.593, 1.984], [1.824, 1.129, 3.855], [5.393, 7.27, 0.769], [8.302, 0.589, 3.265], [6.207, 4.771, 10.33], [0.186, 8.008, 9.731], [5.482, 9.341, 9.343], [3.344, 6.165, 5.55], [10.631, 1.258, 1.697], [5.341, 5.304, 6.664], [3.446, 4.077, 7.805], [1.139, 9.817, 0.792], [0.298, 9.888, 3.128], [7.856, 3.819, 6.391]], "Ti": [[1.356, 8.396, 7.713], [4.511, 8.103, 2.389], [8.589, 5.183, 7.65], [1.435, 2.395, 5.291], [5.513, 4.928, 8.441], [1.592, 8.15, 0.218], [3.698, 4.363, 5.811], [4.365, 8.012, 9.96], [9.397, 8.117, 0.139], [1.993, 10.534, 2.568], [0.027, 0.503, 10.71], [4.864, 10.017, 7.257], [10.343, 8.149, 3.31], [7.503, 9.982, 2.174], [2.69, 7.709, 4.717], [6.981, 4.046, 4.738], [6.975, 6.301, 0.425], [5.425, 7.062, 5.829], [8.277, 7.076, 5.033]]}}, "run_times": ["melt and quench on the learned potential PET-MAD-S 1.6 (with VASP's single points, to correct its pressure), 6 runs (99 atoms): 5,924 to 7,770 s each on 4 vCPUs (AMD EPYC).", "r²SCAN+rVV10 relaxation in VASP, 6 runs (99 atoms): 345 to 3,491 s each on 16 vCPUs (AMD EPYC, Intel Xeon).", "r²SCAN response to a field in VASP, 4 runs (99 atoms): 1,299 to 3,064 s each on 16 vCPUs (AMD EPYC, Intel Xeon).", "r²SCAN+rVV10 force constants in VASP, 4 runs (99 atoms): 903 to 1,934 s each on 16 vCPUs (AMD EPYC, Intel Xeon).", "r²SCAN+rVV10 elastic constants in VASP, 6 runs (99 atoms): 1,286 to 4,042 s each on 16 vCPUs (AMD EPYC, Intel Xeon).", "HSE06 levels in VASP, 4 runs (99 atoms): 243 to 358 s each on 16 vCPUs (AMD EPYC, Intel Xeon).", "r²SCAN optical spectrum in VASP, 4 runs (99 atoms): 573 to 995 s each on 16 vCPUs (AMD EPYC, Intel Xeon)."]}